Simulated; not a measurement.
{"formula": "C17H16N2O4", "space_group": "P-1", "property": "spin–orbit splittings at the band edges", "method": {"name": "r²SCAN with spin–orbit coupling", "program": "dft", "known_error": "In our tests on 11 semiconductors with no atom heavier than tellurium, r²SCAN's split-off energies were typically 5% under the measured ones (in Carrier and Wei, arXiv:cond-mat/0403409), while its gaps are usually too narrow, and its spin splittings have had only one test against measurement (Sakano et al., arXiv:1205.3005)."}, "notes": ["The bands, and so the gap, were made self-consistent with spin–orbit coupling, with no atom moved.", "The crystal has an inversion, which with time reversal keeps every level twofold, so no band's spins are split.", "Coordinates of k are in the reciprocal axes of the conventional cell.", "The remaining notes are on the crystal's structure and ground state.", "In a crystal of molecules, the gap in r²SCAN+rVV10 was typically 35 to 45% narrower than by G₀W₀ in our tests."], "values": {"r²SCAN_gap_without_the_coupling_eV": 3.32, "r²SCAN_gap_with_the_coupling_eV": 3.32, "valence_top_at": "near k = (0.08, −0.33, 0.25)", "conduction_bottom_at": "zone-boundary point k = (0.5, −0.5, 0.5)", "valence_spin_splitting_meV": 0, "valence_spin_splitting_coefficient_α_eV_Å": 0, "conduction_spin_splitting_meV": 0, "conduction_spin_splitting_coefficient_α_eV_Å": 0}, "structure": {"cell": {"a": 6.761, "b": 8.201, "c": 13.348, "alpha": 95.03, "beta": 92.18, "gamma": 102.75}, "sites": [["C", "2i", -0.0119, 0.2422, 0.4578], ["C", "2i", 0.0359, 0.6334, 0.6159], ["C", "2i", 0.079, 0.3984, 0.7503], ["C", "2i", 0.1114, 0.5703, 0.2715], ["C", "2i", 0.1191, 0.0524, 0.3522], ["C", "2i", 0.1326, 0.4539, 0.3386], ["C", "2i", 0.1923, 0.6391, 0.9787], ["C", "2i", 0.2265, 0.6019, 0.6383], ["C", "2i", 0.2478, 0.4848, 0.7051], ["C", "2i", 0.2412, 0.0546, 0.1037], ["C", "2i", 0.3042, -0.0078, 0.3309], ["C", "2i", 0.386, 0.7445, 0.9498], ["C", "2i", 0.4008, 0.8259, 0.8661], ["C", "2i", 0.4135, 0.084, 0.7215], ["C", "2i", 0.4288, -0.0022, 0.2525], ["C", "2i", 0.431, 0.245, 0.9881], ["C", "2i", 0.4529, 0.1344, 0.6289], ["H", "2i", -0.0058, -0.0533, 0.3651], ["H", "2i", 0.0156, 0.305, 0.5344], ["H", "2i", 0.0654, 0.6497, 0.9287], ["H", "2i", 0.0969, 0.3097, 0.8035], ["H", "2i", 0.0731, 0.1103, 0.2871], ["H", "2i", 0.1511, 0.8564, 0.544], ["H", "2i", 0.1287, 0.1181, 0.9728], ["H", "2i", 0.2024, 0.5077, 0.9735], ["H", "2i", 0.1621, 0.6753, 0.0563], ["H", "2i", 0.2436, 0.6363, 0.2361], ["H", "2i", 0.2805, 0.4289, 0.3561], ["H", "2i", 0.2706, 0.8191, 0.8149], ["H", "2i", 0.2924, 0.1058, 0.7674], ["H", "2i", 0.3588, 0.671, 0.604], ["H", "2i", 0.3962, 0.462, 0.7241], ["H", "2i", 0.3759, 0.1958, 0.5766], ["O", "2i", 0.0808, 0.9617, 0.1232], ["O", "2i", 0.158, 0.1696, 0.4401], ["O", "2i", 0.3763, 0.9097, 0.4031], ["O", "2i", 0.4204, 0.3159, 0.9117], ["N", "2i", 0.2569, 0.1423, 0.0208], ["N", "2i", 0.4195, 0.0787, 0.1635]], "relaxed_in": "r²SCAN+rVV10", "starting_structure": "a measured one from the Crystallography Open Database"}, "ground_state": {"method": "r²SCAN+rVV10", "program": "dft", "energy_above_hull_meV_per_atom": 221, "magnetic_order": "none"}, "notes_on_the_results": {"notes": ["Without the coupling, neither edge is a threefold level that lies clear of the other bands, so no split-off energy is given.", "The remaining notes are on the crystal's structure and ground state.", "Its volume ends 9% smaller and its cell's b ends 8% shorter than in the measured structure from which it began. The calculation leaves out thermal and zero-point expansion."]}, "run_times": {"this_property": ["r²SCAN single point, 2 runs (78 atoms): 9 s (18 k-points) and 25 s (60 k-points) on 16 vCPUs (AMD EPYC).", "r²SCAN single point with band energies, 2 runs (78 atoms, 18 k-points): 29 s (bands at 62 k-points) and 31 s (bands at 45 k-points) on 16 vCPUs (AMD EPYC).", "r²SCAN+SOC single point with band energies (78 atoms, 18 k-points, with a search for the band edges over many further k-points): 49 s on 16 vCPUs (Intel Xeon).", "Together these used 38 vCPU-minutes."]}}